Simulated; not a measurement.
{"formula": "CuInSiS4", "space_group": "I-4", "property": "point defect", "of": {"defect": "Al on Si's site"}, "method": {"name": "r²SCAN supercell at one k-point, searched from several starting structures in PBEsol, corrected for its size, and set against HSE06's band edges", "program": "VASP 6.6.1, with our DFT code for the band edges and the permittivity, and pydefect 0.10.1 for the correction", "known_error": "Twenty-four acceptors' levels were 0.26 eV from measured ones on average, and mostly too deep; formation energies were 0.5 eV off for Schottky and Frenkel pairs, nearly all in halides, and a like calculation of neutral oxygen vacancies was 0.8 eV off."}, "notes": ["Charges from +1 to −1 were calculated, in a supercell of 56 atoms whose images lie 11.2 Å apart. There, at one mean-value k-point, away from Γ, VASP relaxed eleven defect structures with PBEsol, and then, with r²SCAN, the best at each charge that the defect held. A relaxation stops, often at its first step in the second functional, once it is predicted to gain under 4 meV more in the first or 8 meV in the second, and that gain is counted. One that runs out of steps may have up to 50 meV left. The size correction (after Kumagai and Oba) uses a static permittivity of 8.7 to 9.6 by axis.", "The remaining notes are on the crystal's structure and ground state.", "r²SCAN puts Cu's and Ag's filled d levels too high, so such a compound's gap is typically 0.6 to 1.1 eV too narrow, and can close."], "caution": "Some of these results are doubtful; see the notes after them.", "structure": {"cell": {"a": 5.597, "c": 9.74}, "sites": [["Cu", "2a", 0, 0, 0], ["In", "2b", 0, 0, 0.5], ["Si", "2c", 0, 0.5, 0.25], ["S", "8g", 0.2167, 0.2547, 0.1375]], "relaxed_in": "r²SCAN", "starting_structure": "a calculated one, made by putting other elements into a structure from the Materials Project or the Crystallography Open Database and relaxing it with the learned potential PET-OMat"}, "values": {"host_band_gap_eV": 2.72, "stable_charges": [0, -1], "transition_levels": [{"charges": "0/-1", "above_valence_band_eV": 0.85, "below_conduction_band_eV": 1.87}], "formation_energy_with_fermi_level_at_valence_band_top_eV": {"+1": 1.61, "0": 0.7, "-1": 1.54}, "formation_energy_with_fermi_level_in_mid_gap_eV": 0.19, "growth_for_these_energies": {"favours_the_defect": "most", "chemical_potentials_from_elements_at_0_K_eV": {"Al": -3.2, "Si": -2.28}, "in_equilibrium_with": ["elemental S", "solid SiS₂ from the Materials Project", "solid CuAlS₂ from the Materials Project", "solid CuIn₅S₈ from the Materials Project"]}, "unpaired_electrons": {"0": 1, "-1": 0}}, "ground_state": {"method": "r²SCAN", "program": "our DFT code", "energy_above_hull_meV_per_atom": 0, "magnetic_order": "none"}, "notes_on_the_results": {"notes": ["Aligned by the mean electrostatic potential, HSE06's valence-band top lies 0.70 eV below r²SCAN's, and its conduction-band bottom 0.15 eV above r²SCAN's, whose gap is 1.86 eV with the supercell's settings. Unless it is said below, a deep level stays put while those edges move, so its depth changes by that edge's shift.", "At a charge of −1, it has 4 S at 2.24 Å, where Si had 4 S at 2.13 Å. At a charge of 0, with one unpaired electron and 49% of the atoms' spin on four Cu, it has 4 S at 2.24 Å, where Si had 4 S at 2.13 Å.", "The following capture's numbers are only for information, and aren't settled, since its level may in truth be shallow. At a charge of 0 the defect can capture an electron from the conduction-band bottom, which frees 1.87 eV. The atoms then move, by 0.7 amu^½ Å in mass-weighted distance, and give 0.09 eV to phonons, so the emission peaks at 1.79 eV. Of that relaxation, 0.07 eV is the correction for the cell's size, mostly for the ions' polarisation beyond it. The motion and its forces are only those within the cell. They relax too little within the cell for the phonons' energy to be told from noise, but by a classical estimate the band is 0.16 eV wide at half its height at 300 K. As it came, that energy is 33 meV, for a Huang–Rhys factor of 2.7, which is only for information. The two states' parabolas cross 9.2 eV up, which is the classical barrier to capture without light. Any error in HSE06's gap passes into these energies.", "With the Fermi level less than 1.17 eV below the conduction-band bottom its energy is below zero, so it would form until it had pushed the Fermi level back.", "At a charge of +1, where it isn't stable, the last carriers may be the band's own, which only so small a cell holds near the defect. The depth of the level (0/−1) is nearly all the valence-band top's move to HSE06's and the size correction, so it may in truth be shallow. Only the nearest neighbours are listed, so longer bonds may be left out. HSE06 often makes so wide a gap too narrow, by a few tenths of an eV or, in the widest, by over 2 eV, so levels may lie further from one edge or both than is given, and one just inside the true gap may be missed. The edges' error also passes into the formation energies of charged states, and of those with a shallow or localised carrier."]}, "run_times": {"this_property": ["Our DFT code, r²SCAN single point (7 atoms, 4×4×4 k-mesh): 5 s on 4 vCPUs (Intel Xeon 6975P-C).", "Our DFT code, HSE06 single point with band energies (7 atoms, 4×4×4 k-mesh, bands at 1 k-point): 21 s on 16 vCPUs (AMD EPYC).", "Our DFT code, r²SCAN single point with band energies (7 atoms, 128 k-points, bands at 4 k-points): 6 s on 4 vCPUs (Intel Xeon 6975P-C).", "Our DFT code, r²SCAN DFPT Γ-point phonons, permittivity and Born charges with their ground state (7 atoms, 5×5×5 k-mesh, further k-points of its own for the field's response): 25 s on 16 vCPUs (AMD EPYC).", "pydefect, finite-size charge corrections, 17 runs: 2 s each on 4 vCPUs (Intel Xeon), summing to 34 s.", "Its runs, timed or not, include those on the perfect crystal, and any on an element, but not those behind its hull of competing phases."]}}